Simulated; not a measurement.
{"formula": "Ag2SeO3", "space_group": "P2_1/c", "property": "dielectric response", "method": {"name": "r²SCAN perturbation theory, at 0 K", "program": "dft", "known_error": "In our tests against measurements, in r²SCAN, electronic permittivities under 5, in transition metals' compounds, were typically 10% off (4 crystals), and static ones under 20 were 4% off (85, mostly measured at room temperature)."}, "notes": ["The indices and the reflectance, at normal incidence, hold well below the gap and above the vibrations, and the polarisability is by Clausius and Mossotti's relation. A single permittivity is a mean over directions, and the single index and the reflectance follow from the mean electronic permittivity. The principal indices are listed lowest first, and the birefringence is their spread.", "Tensors have x along a and y in the plane of a and b, and a Born tensor is that of the atom at its site's listed position, with a row for each direction of the field. An element's sites are numbered in the structure's order.", "The listed frequencies are harmonic, at Γ and transverse, with each degenerate set given once. Stability away from Γ wasn't calculated.", "The remaining notes are on the crystal's structure and ground state.", "r²SCAN puts Cu's and Ag's filled d levels too high, so such a compound's gap is typically 0.8 to 1.5 eV too narrow, and can close."], "structure": {"cell": {"a": 4.821, "b": 10.358, "c": 6.986, "beta": 89.7}, "sites": [["Ag", "4e", 0.2293, 0.0848, 0.1271], ["Ag", "4e", 0.2217, 0.7492, 0.0965], ["Se", "4e", 0.2515, 0.0924, 0.6578], ["O", "4e", 0.1034, 0.6064, 0.8557], ["O", "4e", 0.2739, 0.5347, 0.313], ["O", "4e", 0.3124, 0.2186, 0.812]], "relaxed_in": "r²SCAN", "starting_structure": "a calculated one from the Materials Project"}, "values": {"static_permittivity": 9.95, "electronic_permittivity": 4.55, "ionic_permittivity": 5.4, "refractive_index": 2.13, "principal_refractive_indices": [2.082, 2.153, 2.161], "birefringence": 0.079, "reflectance_below_the_gap": 0.131, "electronic_polarisability_Å3_per_formula_unit": 11.3, "static_permittivity_tensor": [[9.03, 0, 0.66], [0, 11.7, 0], [0.66, 0, 9.15]], "electronic_permittivity_tensor": [[4.56, 0, 0.13], [0, 4.67, 0], [0.13, 0, 4.41]], "born_charges_e": [{"site": "Ag1", "mean": 1.33, "tensor": [[1.37, 0.08, -0.04], [0.08, 1.32, 0.06], [-0.03, 0.11, 1.3]]}, {"site": "Ag2", "mean": 1.34, "tensor": [[1.4, 0.08, 0.16], [0.1, 1.33, 0.15], [0.12, 0.2, 1.29]]}, {"site": "Se", "mean": 2.58, "tensor": [[2.51, 0.19, 0.89], [-0.08, 3.31, -0.07], [0.89, 0.09, 1.93]]}, {"site": "O1", "mean": -1.74, "tensor": [[-2.44, -0.15, -0.06], [-0.2, -1.38, -0.09], [-0.81, -0.05, -1.4]]}, {"site": "O2", "mean": -1.75, "tensor": [[-1.4, -0.31, -0.34], [-0.06, -2.33, -0.91], [-0.07, -0.22, -1.53]]}, {"site": "O3", "mean": -1.76, "tensor": [[-1.45, -0.58, -0.6], [-0.13, -2.25, -0.69], [-0.11, -0.26, -1.59]]}], "infrared_active_frequencies_cm-1": [32, 35, 44, 50, 56, 62, 71, 74, 83, 103, 114, 118, 128, 130, 138, 139, 163, 204, 217, 223, 235, 364, 371, 375, 392, 416, 422, 644, 657, 667, 724, 751, 756], "permittivity_that_each_adds": [0.0, 0.22, 0.0, 0.32, 0.67, 0.03, 0.26, 0.09, 0.01, 0.37, 0.0, 0.14, 0.03, 0.24, 0.35, 0.51, 0.31, 0.01, 0.1, 0.06, 0.39, 0.2, 0.14, 0.05, 0.02, 0.22, 0.01, 0.32, 0.24, 0.09, 0.01, 0.02, 0.0], "other_optical_frequencies_cm-1": [25, 30, 35, 42, 47, 57, 57, 62, 68, 70, 78, 84, 90, 128, 130, 134, 138, 150, 155, 185, 207, 212, 234, 250, 367, 373, 384, 393, 425, 430, 650, 671, 674, 697, 755, 756], "highest_polar_longitudinal_frequency_cm-1": 757}, "measured": ["Measured: highest zone-centre phonon 757 cm⁻¹ (powder, Raman)."], "ground_state": {"method": "r²SCAN", "program": "dft", "energy_above_hull_meV_per_atom": 0, "magnetic_order": "none"}, "notes_on_the_results": {"notes": ["Of the 5.40 that the ions add to the mean permittivity, 0.67 comes from the vibration at 56 cm⁻¹ (kinetic energy 87% Ag) and 0.51 from that at 139 cm⁻¹ (37% Ag, 37% Se and 26% O). The lowest vibration that adds 0.1 or more is at 35 cm⁻¹ (85% Ag), and adds 0.22. The polar vibrations' mean frequency, weighted by what each adds and taken over inverse squares, is 86 cm⁻¹.", "The lowest optical vibration's kinetic energy is 63% Ag, 19% O and 18% Se, and the highest one's 90% O.", "The structure's symmetry forbids piezoelectricity."]}, "run_times": {"this_property": ["r²SCAN DFPT Γ-point phonons, permittivity and Born charges with their ground state (24 atoms, 48 k-points, further k-points of its own for the field's response): 2.4 min on 16 vCPUs (AMD EPYC)."]}}